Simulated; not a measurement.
{"material": "amorphous As₂₆Se₄₆Te₂₈", "family": "selector and phase-change alloys", "design": {"base": "Se", "second": "Te", "second_percent": 28, "third": "As", "third_percent": 26, "fourth": null, "fourth_percent": 0}, "nominal_atomic_percent": {"As": 26.0, "Se": 46.0, "Te": 28.0}, "method": "One cell of this glass, which learned potentials quenched from the melt and DFT then relaxed. One cell's values scatter about the glass's. The melts were cooled under a load, which was chosen to bring six trial glasses near their measured densities. So fast a quench leaves more disorder than a real glass has, and the composition may really crystallise or unmix. VASP then calculated the cells in r²SCAN+rVV10 at one k-point, without spin. A cell counts as relaxed if no force is over 0.15 eV/Å. A learned potential proposes how the ions follow a strain or a field, and directions in which it slides are pinned. That can leave one cell's modulus a fifth too high. The moduli are Voigt's averages, an upper bound. Neighbours are counted within 0.4 Å of the sum of their covalent radii but not across four-membered rings, and their means are over the atoms. The mean bond length averages each kind of bond's median. The formation energy is from the elements' crystals and molecules, whose runs had their own cutoff and k-meshes, with no correction. The electrons' responses are plain r²SCAN's. The spectrum is of independent electrons on a finer mesh, with the empty bands raised by HSE06's shift. Tauc's line is fitted where α is 100,000 to 400,000 per cm. The index is at 1550 nm, from that spectrum alone. The index leaves out the defects' absorption, below the Tauc gap or under 0.25 eV in r²SCAN. A nearly gapless cell's index can be a fifth from the others'.", "check_against_measurements": {"summary": "Against measurements on chalcogenide films and glasses, this method's mean error, and its root-mean-square error in a change, were: density 3% low and 4% (32 cases, and 1 with no value); Young's modulus 14% low and 20% (32 cases); index 7% high and 11% (18 cases); dielectric constant κ 4% high and 24% (8 cases, and 2 with no value); Tauc gap 22% low and 29% (27 cases). Over amorphous materials of all sorts, they were 1% high and 2% for 50 bond lengths, and 1% high and 13% for 53 coordination numbers. Between like materials the Tauc gap did no better than predicting no change. There were too few cases to judge dielectric constant κ. No formation energy or thermal conductivity was compared.", "properties": {"density": {"bar": "met", "least_change_taken_as_resolved": "10%"}, "Young's modulus": {"bar": "missed, with an error in a change of 20%, against a bar of 13% and 44% for predicting no change", "least_change_taken_as_resolved": "22%"}, "refractive index": {"bar": "missed, with an error in a change of 11%, against a bar of 3.5% and 22% for predicting no change", "least_change_taken_as_resolved": "13%"}, "mean bond length": {"bar": "missed, with an error in a change of 2.7% among films, against a bar of 2% and 22% for predicting no change", "least_change_taken_as_resolved": "4%"}, "mean coordination number": {"bar": "missed, with an error in a change of 13% (15% among films), against a bar of 10% and 69% for predicting no change", "least_change_taken_as_resolved": "17%"}}, "failed": {"Tauc gap, between like materials": "an error in a change of 29%, against a bar of 9% and 24% for predicting no change"}}, "atoms_in_the_cell": {"As": 26, "Se": 46, "Te": 28}, "density_g_per_cm3": 4.804, "youngs_modulus_gpa": 13.233, "mean_coordination": 2.28, "mean_bond_length_angstrom": 2.513, "formation_energy_ev_per_atom": 0.025, "refractive_index": 3.236, "tauc_gap_ev": 1.142, "bulk_modulus_gpa": 12.818, "shear_modulus_gpa": 4.983, "hse06_gap_between_levels_at_gamma_ev": 0.283, "failures": ["It gave no response to a field. Its gap in r²SCAN is under 0.25 eV, which is too narrow for a finite field."], "structure_from_the_learned_potential": {"cubic_cell_side_angstrom": 14.561, "positions_angstrom": {"As": [[8.819, 10.522, 7.837], [4.285, 7.438, 13.581], [1.952, 5.65, 8.885], [14.413, 11.988, 10.753], [5.331, 5.617, 3.66], [12.141, 8.842, 13.16], [2.985, 13.3, 14.02], [11.287, 1.942, 10.305], [1.467, 6.155, 0.513], [3.741, 3.996, 13.162], [7.069, 8.704, 2.531], [8.537, 6.711, 2.561], [8.029, 3.25, 11.697], [3.03, 14.173, 7.717], [2.501, 7.522, 5.593], [13.872, 6.046, 11.907], [0.081, 4.678, 3.748], [13.735, 0.479, 7.449], [1.828, 1.679, 5.394], [2.242, 12.921, 3.742], [1.791, 1.996, 0.56], [12.219, 7.343, 8.767], [8.237, 12.068, 2.582], [5.452, 10.827, 0.365], [12.34, 11.622, 8.031], [11.751, 6.174, 0.979]], "Se": [[11.217, 4.245, 4.05], [5.239, 12.604, 13.352], [12.442, 13.122, 9.983], [1.625, 2.894, 12.863], [3.343, 12.455, 9.375], [13.336, 7.961, 0.545], [7.516, 1.225, 0.572], [6.908, 4.948, 5.358], [8.698, 4.566, 13.532], [13.35, 5.399, 9.629], [9.786, 3.753, 9.979], [12.139, 13.473, 6.467], [12.832, 11.152, 13.267], [12.54, 2.503, 8.313], [5.854, 12.159, 2.412], [0.145, 0.173, 0.388], [3.455, 4.759, 0.89], [4.205, 5.826, 8.082], [6.062, 8.439, 10.718], [4.345, 9.3, 12.081], [5.671, 7.888, 4.367], [2.303, 3.783, 4.271], [12.082, 10.066, 3.539], [8.062, 8.342, 7.302], [1.119, 6.678, 2.835], [2.467, 8.365, 0.305], [2.586, 0.695, 3.312], [14.382, 12.983, 3.554], [14.027, 3.747, 1.569], [3.929, 0.788, 0.258], [7.77, 2.652, 7.808], [13.825, 8.451, 11.504], [6.158, 13.716, 10.016], [8.308, 13.427, 4.593], [8.5, 10.029, 3.887], [5.01, 14.036, 6.286], [6.655, 5.029, 10.745], [2.655, 11.893, 1.39], [1.387, 13.223, 6.317], [6.682, 5.453, 1.623], [3.071, 6.016, 12.036], [11.145, 5.858, 7.167], [11.971, 6.43, 3.512], [13.968, 1.733, 5.38], [9.702, 7.494, 0.628], [11.647, 5.512, 12.683]], "Te": [[7.87, 10.099, 14.195], [13.753, 0.143, 12.596], [5.046, 1.18, 11.288], [9.234, 0.555, 7.581], [14.009, 10.909, 2.129], [0.276, 10.826, 8.471], [11.31, 12.049, 0.558], [9.714, 1.113, 13.785], [10.092, 7.484, 10.399], [0.484, 6.286, 6.745], [10.031, 7.665, 5.78], [1.759, 2.979, 8.981], [1.652, 13.976, 10.824], [8.427, 2.513, 2.556], [6.343, 11.0, 8.562], [6.273, 2.461, 5.704], [12.617, 2.907, 12.512], [3.723, 8.311, 7.805], [9.137, 12.802, 13.52], [10.046, 0.534, 3.698], [5.532, 11.58, 5.955], [7.424, 6.813, 12.44], [1.345, 9.846, 5.134], [11.424, 2.998, 1.8], [8.723, 14.073, 10.09], [13.275, 9.185, 5.706], [9.866, 10.184, 10.287], [4.507, 2.605, 8.971]]}}, "structure_relaxed_by_dft": {"cubic_cell_side_angstrom": 14.681, "positions_angstrom": {"As": [[9.06, 10.585, 7.934], [4.005, 7.383, 13.763], [2.033, 6.131, 9.192], [0.054, 12.187, 10.831], [5.107, 5.76, 3.42], [12.078, 8.883, 13.43], [3.092, 13.271, 13.897], [11.388, 2.029, 10.303], [1.165, 5.992, 0.635], [3.743, 3.864, 13.469], [7.318, 8.445, 2.129], [8.526, 6.342, 2.697], [8.032, 3.359, 11.364], [3.457, 14.273, 7.432], [2.75, 7.698, 5.721], [13.898, 6.084, 12.103], [14.629, 4.784, 4.075], [13.886, 0.502, 7.589], [1.878, 1.996, 5.783], [2.463, 13.337, 3.973], [1.765, 1.682, 0.575], [12.335, 7.444, 8.95], [8.2, 11.91, 2.454], [5.197, 10.865, 0.444], [12.449, 11.771, 8.098], [11.91, 5.932, 1.01]], "Se": [[11.188, 4.243, 4.266], [5.387, 12.547, 13.418], [12.64, 13.138, 10.125], [1.701, 2.645, 13.048], [3.536, 12.698, 9.255], [13.177, 8.01, 0.749], [7.521, 0.737, 0.827], [6.453, 5.756, 5.438], [8.809, 3.738, 13.608], [13.527, 5.48, 9.778], [10.026, 3.962, 9.952], [12.337, 13.635, 6.559], [13.006, 11.091, 13.504], [12.658, 2.505, 8.293], [5.784, 12.072, 2.499], [0.03, 14.645, 0.127], [3.26, 4.748, 0.995], [4.262, 6.245, 8.34], [6.012, 8.811, 11.099], [3.964, 9.262, 12.283], [5.162, 8.17, 3.23], [2.237, 4.064, 4.627], [12.393, 10.634, 3.804], [8.291, 8.438, 7.303], [1.021, 6.679, 2.931], [1.991, 8.232, 0.112], [2.887, 1.005, 3.801], [0.156, 13.66, 3.227], [14.241, 3.268, 2.188], [3.864, 0.467, 0.546], [7.89, 3.279, 7.671], [13.741, 8.486, 11.722], [6.258, 14.217, 10.16], [8.605, 13.051, 4.587], [8.565, 9.804, 3.618], [5.373, 13.799, 6.014], [6.696, 5.287, 11.097], [2.714, 11.559, 0.811], [1.694, 13.112, 6.258], [6.704, 5.061, 1.731], [3.049, 5.791, 12.194], [11.391, 6.01, 7.19], [12.065, 6.353, 3.521], [14.182, 1.695, 5.485], [9.675, 6.811, 0.629], [11.685, 5.502, 12.861]], "Te": [[7.979, 10.259, 14.293], [14.001, 0.253, 12.379], [5.199, 1.361, 11.6], [8.944, 0.965, 7.287], [14.167, 11.439, 2.193], [0.169, 10.821, 8.563], [11.36, 12.396, 0.291], [9.507, 1.309, 13.973], [10.124, 7.414, 10.408], [0.617, 6.709, 6.936], [10.284, 7.824, 5.791], [1.868, 3.462, 9.192], [1.819, 14.215, 10.569], [8.364, 2.016, 2.865], [6.665, 11.258, 8.754], [5.821, 3.361, 6.107], [12.668, 2.89, 12.556], [3.999, 8.738, 7.797], [9.199, 12.531, 13.259], [10.236, 0.147, 3.701], [5.592, 11.278, 6.207], [7.45, 7.396, 12.637], [1.55, 9.809, 4.618], [11.619, 2.843, 2.191], [8.804, 0.057, 9.862], [13.72, 9.292, 5.661], [10.07, 10.134, 10.395], [4.563, 2.835, 9.228]]}}, "run_times": ["melt and quench on a learned NEP in LAMMPS, and an anneal on PET-MAD-S 1.6, 6 runs (100 atoms): 668 to 1,091 s each on 4 vCPUs (AMD EPYC, Intel Xeon).", "r²SCAN+rVV10 relaxation in VASP, 6 runs (100 atoms): 685 to 2,432 s each on 16 vCPUs (AMD EPYC, Intel Xeon).", "r²SCAN response to a field in VASP (100 atoms): 2,535 s on 16 vCPUs (Intel Xeon).", "r²SCAN+rVV10 force constants in VASP (100 atoms): 778 s on 16 vCPUs (AMD EPYC).", "r²SCAN+rVV10 elastic constants in VASP, 6 runs (100 atoms): 889 to 1,461 s each on 16 vCPUs (AMD EPYC).", "HSE06 levels in VASP, 4 runs (100 atoms): 225 to 310 s each on 16 vCPUs (AMD EPYC).", "r²SCAN optical spectrum in VASP, 4 runs (100 atoms): 630 to 842 s each on 16 vCPUs (AMD EPYC).", "r²SCAN response to a field in VASP, with no result, 3 runs: 66 to 12,609 s each on 16 vCPUs (AMD EPYC, Intel Xeon)."]}